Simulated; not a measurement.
{"formula": "Ca2Fe2P2N", "space_group": "C2/m", "property": "relaxed structure and formation energy", "method": {"name": "r²SCAN", "program": "dft", "known_error": "On compounds other than oxides and halides in our tests, it missed measured formation enthalpies by 0.06 eV per atom and volumes by 1.6% on average. Its competing phases and elements may have used any of our builds. Put on one zero, their energies agreed within 0.13 meV per atom in nine of ten, but about one magnetic run in fifty ended in another state."}, "notes": ["A learned potential took the relaxation's first steps, and DFT finished it. No distortion of lower symmetry was looked for, except any that an order of spins or orbitals brings, so the crystal may be unstable against one.", "The hull is built from a list of measured and predicted phases of these elements, in the same method. Most of those were relaxed by a learned potential and then loosely by DFT, which in a few left the potential's cell as it was.", "In our tests the cohesive energies of 22 transition metals missed by 0.4 eV per atom on average, and a compound carries its elements' errors in proportion.", "Our list of phases has no other structure of this formula, so none was compared.", "Its gap is called direct or indirect in the zone of the magnetic cell, which is 4 times as large as the crystal's primitive cell and folds its bands.", "r²SCAN's large moments can open a gap in a chalcogenide or pnictide of Fe, Co or Ni that is really a metal, as FeSe is, though a real gap may also be over twice as wide.", "r²SCAN can choose the wrong magnetic order, or give one to a crystal that really has none."], "caution": "Some of these results are doubtful; see the notes after them.", "values": {"formation_energy_eV_per_atom": -0.96, "energy_above_hull_meV_per_atom": 0, "cohesive_energy_eV_per_atom": 4.54, "band_gap_eV": 0.29, "gap_is_direct": false, "least_direct_gap_eV": 0.35, "density_g_per_cm3": 3.86, "volume_Å3_per_atom": 16.45, "magnetic_order": "antiferromagnetic", "kind_of_order_is_decided_in_this_method": true, "net_moment_μB_per_formula_unit": 0.0, "dimensions_of_bonding": 3, "is_polar": false, "nearest_neighbours_Å": {"Fe–N": 1.84, "Fe–P": 2.3, "Ca–N": 2.55}, "neighbours": {"Ca": "2 N at 2.55 Å (94° apart), 5 P (1 at 2.92, 2 at 3.04 and 2 at 3.16 Å) and 2 Fe at 3.09 Å", "Fe": "1 N at 1.84 Å, 3 P (2 at 2.30 and 1 at 2.33 Å) and 2 Fe at 2.76 Å [FeNP₃ tetrahedron, angles 107 to 113°]", "P": "3 Fe (2 at 2.30 and 1 at 2.33 Å) and 5 Ca (1 at 2.92, 2 at 3.04 and 2 at 3.16 Å)", "N": "2 Fe at 1.84 Å (180° apart) and 4 Ca at 2.55 Å"}, "shortest_distances_of_other_pairs_Å": {"Ca–Ca": 3.48}, "lowest_mixture_of_other_formulas": [{"formula": "CaFePN", "space_group": "P4/nmm", "share_of_atoms": 0.571, "formation_energy_eV_per_atom": -1.017, "structure_is_by_analogy": true}, {"formula": "Ca4P3", "space_group": "Pbam", "share_of_atoms": 0.2, "formation_energy_eV_per_atom": -1.341, "structure_is_by_analogy": true}, {"formula": "CaFe2P2", "space_group": "I4/mmm", "share_of_atoms": 0.143, "formation_energy_eV_per_atom": -0.757, "structure_is_from": "the Materials Project"}, {"formula": "Fe", "share_of_atoms": 0.086}], "energy_above_that_mixture_meV_per_atom": -3}, "structure": {"cell": {"a": 10.926, "b": 3.725, "c": 6.708, "beta": 122.44}, "sites": [["Ca", "4i", 0.4452, 0, 0.7038], ["Fe", "4i", 0.1877, 0, 0.0712], ["P", "4i", 0.1837, 0, 0.7199], ["N", "2a", 0, 0, 0]], "relaxed_in": "r²SCAN", "before_relaxation": {"source": "a calculated one from the Alexandria database", "space_group": "C2/m", "cell": {"a": 10.631, "b": 3.7, "c": 6.641, "beta": 124.2}, "sites": [["Ca", "4i", 0.4413, 0, 0.6951], ["Fe", "4i", 0.187, 0, 0.0704], ["P", "4i", 0.186, 0, 0.7345], ["N", "2a", 0, 0, 0]]}}, "notes_on_the_results": {"notes": ["Through its 5 P and 2 N, Ca shares faces with 3 Ca, edges with 5 Ca and 6 Fe, and corners with 6 Ca and 7 Fe. Through its 3 P and 1 N, Fe shares edges with 6 Ca and 2 Fe, and corners with 7 Ca and 3 Fe (Fe–N/P–Fe 108 to 180°).", "The formation energy is relative to fcc Ca, ferromagnetic bcc Fe, black P (measured enthalpies usually start from red P or else from white P, which lies higher) and N₂ molecules.", "In its magnetic order, a distortion shifts atoms by up to 0.04 Å, which is averaged out in the structure that is given."]}, "run_times": {"relaxation_and_ground_state": ["The learned potential PET-OMat, first guess at the structure, which DFT may not use (7 atoms): 8 s on 4 vCPUs (AMD EPYC).", "r²SCAN single point, 4 runs (7 atoms): from 7 s (72 k-points, spin-polarised) to 15 s (108 k-points, spin-polarised) on 4 vCPUs (AMD EPYC), summing to 44 s.", "r²SCAN single point, 40 runs (spin-polarised): from 7 s (7 atoms, 450 k-points, light settings) to 65 s (28 atoms, 240 k-points) on 16 vCPUs, summing to 11 min.", "r²SCAN relaxation, 10 runs (spin-polarised): from 16 s (7 atoms, 320 k-points, 6 steps) to 62 s (14 atoms, 200 k-points, 11 steps) on 16 vCPUs (AMD EPYC), summing to 4.9 min.", "r²SCAN single point with band energies, 4 runs (28 atoms, 240 k-points, spin-polarised): from 58 s (bands at 10 k-points) to 1.9 min (bands at 99 k-points) on 16 vCPUs (AMD EPYC), summing to 5.3 min.", "Together these used 5.7 vCPU-hours."]}}